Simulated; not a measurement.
{"formula": "Cs2Cu3AcF12", "space_group": "R-3m", "property": "magnetic ground state among collinear orders", "method": {"name": "r²SCAN", "program": "dft", "known_error": "On oxides and halides that come out as metals without a U in our tests, it told rightly whether a magnet has a net moment or is an antiferromagnet in 25 of 44, and gave moments to 32 of 38 that have no magnetic order."}, "notes": ["The moments are spins alone, and a site's is that within a sphere whose radius is about 0.4 of its atom's shortest bond.", "A label such as F1 counts that element's sites, in the structure's order.", "The values with spin–orbit coupling rest on a further run, with no atom moved and the spins started along c. All the others leave it out.", "Without a U, r²SCAN can turn an insulating oxide or halide with moments into a metal.", "r²SCAN can give a metal moments that are too large, or that the real one lacks, and can choose the wrong order."], "caution": "Some of these results are doubtful; see the notes after them.", "values": {"magnetic_order": "ferromagnetic", "kind_of_order_is_decided_in_this_method": false, "net_moment_μB_per_formula_unit": 4.0, "magnetisation_T": 0.16, "site_moments_μB": {"Cu": 0.95, "F1": 0.1, "F2": 0.08}, "spin_polarisation_at_fermi_level_percent": -100, "whole_band_gap_of_the_insulating_spin_eV": 5.63, "with_spin_orbit": {"sizes_of_spin_moments_μB": {"Cu": 0.95}, "net_spin_moment_μB_per_formula_unit": 3.99}, "without_it_on_the_same_k_points": {"sizes_of_spin_moments_μB": {"Cu": 0.95}, "net_spin_moment_μB_per_formula_unit": 4.0}, "list_of_orders": [{"order": "parallel spins", "energy_meV_per_magnetic_atom": 0}, {"order": "spins opposed in none of the Cu–Cu pairs at 3.84 Å, all at 6.02 Å and none at 6.66 Å", "energy_meV_per_magnetic_atom": 0.2}, {"order": "spins opposed in 1/3 of the Cu–Cu pairs at 3.84 Å, 1/6 at 6.02 Å and 2/3 at 6.66 Å", "energy_meV_per_magnetic_atom": 13.1}, {"order": "spins opposed in 1/3 of the Cu–Cu pairs at 3.84 Å, 1/3 at 6.02 Å and 2/3 at 6.66 Å", "energy_meV_per_magnetic_atom": 13.1}]}, "structure": {"cell": {"a": 7.685, "c": 16.78}, "sites": [["Cs", "6c", 0, 0, 0.3935], ["Cu", "9d", 0.5, 0, 0.5], ["Ac", "3a", 0, 0, 0], ["F", "18h", 0.1197, 0.8803, 0.147], ["F", "18h", 0.1558, 0.8442, 0.7216]], "relaxed_in": "r²SCAN", "starting_structure": "a calculated one from the Alexandria database"}, "ground_state": {"method": "r²SCAN", "program": "dft", "energy_above_hull_meV_per_atom": 28}, "notes_on_the_results": {"notes": ["By their coarse meshes of k-points, the list's energies can be several meV off.", "The polarisation is averaged over about 0.1 eV, and is negative since it favours the minority spin.", "The magnetic order is undecided, since the lowest states are too close to rank with confidence. One of them has opposed spins and no net moment, and the values are for another. The pairs that F bridges at over 140° are Cu–F–Cu at 3.84 Å (146°).", "This is the lowest state found from eight collinear starts. The list's distances and energies, per Cu, are from rougher runs with fewer k-points, on the structure relaxed from parallel spins. With the full k-points, and relaxed only where that promised a gain, the best other state lies 0.2 meV per Cu higher. The list leaves out further states, from +43 up.", "It is a half-metal, with its gap in the majority spin."]}}